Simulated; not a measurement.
{"title": "Diffusion of Au through hexagonal MoC, by Mo vacancies", "series": ["Au in conducting carbides, on a metal's site", "Guests in hexagonal MoC, on the Mo site"], "method": "Plane-wave PAW DFT in our DFT code, in a neutral periodic cell of the ideal crystal, of fixed size, at 0 K, with no zero-point energy or spin–orbit coupling. The learned potential PET-OMat-S 1.0 proposed starting structures, and gives none of the values. r²SCAN relaxed them with quicker settings: a 2×2×2 k-mesh, a smearing of 0.2 eV, coarser grids, larger cores for a host's late metals, and plane waves that fade out around 390 eV. r²SCAN's energies are single points at those structures, on a 6×6×6 mesh (interpolated from a coarser one) with that cutoff at 450 eV and a search for lower electronic and magnetic states, and are extrapolated from a smearing of 0.1 eV to none. PBEsol, RPBE and optB86b-vdW gave single points on the coarse mesh, with spin only where r²SCAN has moments and with those structures stretched to each one's own lattice, and take r²SCAN's correction for the mesh.", "search": "The potential found 34 forms and tried 152 paths between them. r²SCAN then made 25 relaxations, screened the saddles that could matter by single points, and made 15 climbing-image elastic bands, from bent starts. No saddle's vibrations were calculated. The search allows one vacancy, within 5.1 Å of the guest, and at most one host atom on a wrong site, so it leaves out clusters of vacancies. This is diffusion through the perfect lattice, while in a real film grain boundaries are often much faster.", "definitions": "The migration barrier is the highest saddle of the lowest path found on which the guest can travel without end, over the defect's lowest form. The pair has to travel as a whole, so the vacancy must also get round the guest, or leave it and come back. A binding energy is positive where the two attract. The activation energies are the highest saddle over the lone guest on its site, with and without the cost of making the vacancy, and hold at low temperature while few guests are paired. But where a vacancy costs less than the binding energy, most guests on these sites are paired in equilibrium, so the one with equilibrium vacancies counts from the pair, and equals the migration barrier. Clusters aren't allowed for. A guest that prefers another sort of site has to pay that difference too. A removed host atom goes to a reservoir at either of two limits. Each is where the host meets that pure element (body-centred cubic Mo; diamond) or, if that comes first, where the other element's vacancies cost nothing. Each method has its own limits, which are named as in r²SCAN. These are outer bounds, which ignore antisites, the host's other compounds and any that the guest would form. A relaxation volume is by how much the defect would swell the crystal at a fixed shape (which the bulk modulus also assumes), and directions are on the conventional cell's three axes.", "known_errors": "Against measurements, the main method's activation energies with equilibrium vacancies, taken at a pure element's chemical potential or midway between the two and not at these records' narrower limits, were 51% off on average (2.25 eV, and at worst 101% too high, for Mo in MoSi₂) for 10 cases in TiC, ZrC, NbC, NiAl, MoSi₂, TiSi₂, CoSi₂ and TiN, and 9 were too high. That misses our mark for the values. The other functionals erred alike. The cell's size and the search's limits explain a part. The rest, which wasn't tested, is probably that real samples are off stoichiometry, and diffuse by clusters of defects or along boundaries. So diffusion in a real film may be many decades faster. The barrier wasn't checked apart from the other terms. In tests, a final mesh 1.6 times as dense moved 9 barriers by 0.01 eV on average (0.4% of their size, and 0.03 eV at most), and 21 vacancies' formation energies by 0.03 eV on average (1.4% of their size, and 0.13 eV at most). Cells of twice the size moved 14 barriers by 0.09 eV on average (3.0% of their size, and 0.39 eV at most), and 12 vacancies' formation energies by 0.07 eV on average (2.3% of their size, and 0.29 eV at most). VASP in our DFT code's place moved 7 barriers by 0.01 eV on average (0.3% of their size, and 0.02 eV at most), and 4 vacancies' formation energies by 0.01 eV on average (0.3% of their size, and 0.02 eV at most). The search can miss a lower path or form. Of 53 routes that a test searched again, twice as hard and with other potentials, 4 ended with a saddle or a resting form over 0.1 eV lower, and 2 with one that much higher, by up to 23% of the barrier. Binding energies are less sure in proportion. The denser mesh moved 7 of them by 0.03 eV on average (9% of their size, and 0.06 eV at most), and the larger cells moved 10 by 0.04 eV (10%, and 0.14 eV at most).", "host": {"name": "hexagonal MoC", "structure": "WC type", "space_group": "P-6m2 (187)", "r²SCAN lattice constants, Å": [2.912, 2.912, 2.817], "r²SCAN bulk modulus, GPa": 365, "supercell": "128 sites, at least 11.27 Å from their images", "formation energy, eV per atom": {"r²SCAN": -0.21, "PBEsol": -0.23, "RPBE": -0.18, "optB86b-vdW": -0.23}, "r²SCAN mean Bader charges, e": {"Mo": 1.34, "C": -1.34}, "r²SCAN chemical potentials, in eV from the pure elements'": {"Mo-rich": {"Mo": 0.0, "C": -0.43}, "C-rich": {"Mo": -0.43, "C": 0.0}}}, "values": {"migration barrier, eV": {"r²SCAN": 3.63, "PBEsol": 3.69, "RPBE": 3.57, "optB86b-vdW": 3.62}, "vacancy's formation energy, eV": {"against pure Mo": {"r²SCAN": 5.99, "PBEsol": 6.28, "RPBE": 5.59, "optB86b-vdW": 6.09}, "Mo-rich": {"r²SCAN": 5.99, "PBEsol": 6.28, "RPBE": 5.59, "optB86b-vdW": 6.09}, "C-rich": {"r²SCAN": 5.56, "PBEsol": 5.83, "RPBE": 5.22, "optB86b-vdW": 5.64}}, "activation energy with equilibrium vacancies, eV": {"Mo-rich": {"r²SCAN": 8.48, "PBEsol": 8.92, "RPBE": 8.06, "optB86b-vdW": 8.65}, "C-rich": {"r²SCAN": 8.05, "PBEsol": 8.47, "RPBE": 7.69, "optB86b-vdW": 8.2}}, "binding energy of the lowest pair, eV": {"r²SCAN": 1.14, "PBEsol": 1.06, "RPBE": 1.1, "optB86b-vdW": 1.06}, "activation energy at a fixed concentration of vacancies, eV": {"r²SCAN": 2.48, "PBEsol": 2.64, "RPBE": 2.47, "optB86b-vdW": 2.56}, "r²SCAN binding energy of a pair 5.04 Å apart, partly with the quicker settings, eV": 0.19, "the path's highest hop that moves the guest": {"in which": "the guest moves 2.7 Å", "its top over the lowest pair, eV": {"r²SCAN": 2.97, "PBEsol": 3.1, "RPBE": 2.86, "optB86b-vdW": 2.99}}, "directions": "That barrier is for travel within the (0 0 1) plane or any equivalent. A vacancy that goes further than 5.1 Å from the guest wasn't tried, and might open more directions at that barrier.", "migration barrier in all three dimensions (an upper bound), eV": {"r²SCAN": 4.07, "PBEsol": 4.11, "RPBE": 3.85, "optB86b-vdW": 4.03}, "agreement": "r²SCAN, PBEsol, RPBE and optB86b-vdW put the migration barrier from 3.57 to 3.69 eV, a spread of 3% of r²SCAN's value."}, "rates": {"about": "Each is log₁₀ of a rate in s⁻¹, as ν exp(−E/kT) with that functional's energy. ν is 8.1 THz, the frequency in a sine-shaped well of the limiting hop's r²SCAN height, length and mass. That leaves out the entropy and the number of equivalent hops, which can add two or more decades, and an error of 0.1 eV is 0.75 decades at 400 °C.", "one pair's passages over the highest saddle": {"100 °C": {"r²SCAN": -36.1, "PBEsol": -37.0, "RPBE": -35.3, "optB86b-vdW": -36.0}, "400 °C": {"r²SCAN": -14.3, "PBEsol": -14.7, "RPBE": -13.8, "optB86b-vdW": -14.2}, "800 °C": {"r²SCAN": -4.1, "PBEsol": -4.4, "RPBE": -3.9, "optB86b-vdW": -4.1}}}, "the lowest form, in r²SCAN": {"form": "The guest is on a site of Mo, 0.37 Å from its centre. Empty site: Mo (2.5 Å from the guest).", "guest's nearest atoms' distances, Å": {"C": [2.18, 2.18, 2.18, 2.6, 2.6, 2.6]}, "guest's Bader charge, e": 0.12, "guest's Bader volume, Å³": 16.8, "guest's moment, μB": 0.0, "relaxation volume, Å³": 1.5, "atoms around the guest (x y z from it, Å)": "C 1.67 -0.96 -1.02; C -1.67 -0.96 -1.02; C 0.00 1.92 -1.02; C 0.00 1.81 1.86; C 1.57 -0.91 1.86; C -1.57 -0.91 1.86; Mo 1.47 -2.52 0.37; Mo -1.47 -2.52 0.37; Mo 1.45 2.53 0.37; Mo -1.45 2.53 0.37; Mo 2.92 -0.01 0.37; Mo -2.92 -0.01 0.37; Mo 0.00 0.00 3.13"}, "the highest saddle, in r²SCAN": {"on a hop in which": "an atom of Mo moves 1.51 Å", "that atom's nearest atoms' distances, Å": {"C": [1.94, 2.02, 2.24, 2.43, 2.5]}, "guest's nearest atoms' distances, Å": {"C": [2.13, 2.16, 2.32, 2.37, 2.45, 2.59], "Mo": [2.55, 2.68, 2.74]}, "guest's Bader charge, e": 0.02, "guest's Bader volume, Å³": 14.4, "guest's moment, μB": 0.0, "relaxation volume, Å³": 2.6, "atoms around the guest (x y z from it, Å)": "C -0.08 1.58 1.42; C -0.08 1.54 -1.52; C 1.41 -1.16 1.43; C 1.36 -1.25 -1.49; C -1.59 -1.19 1.43; Mo -0.35 -2.52 -0.18; C -1.62 -1.29 -1.55; Mo 1.40 2.28 -0.06; Mo -1.55 2.26 -0.06; Mo -0.08 -0.31 2.76; Mo 2.81 -0.37 -0.04; Mo -0.09 -0.33 -2.84; Mo -2.94 -0.38 -0.05; C 2.84 1.35 1.35; C 2.83 1.34 -1.45"}, "path": {"about": "Energies here are r²SCAN's with the quicker settings, over form A, which is the lowest with the final ones. These hops can be repeated without end, and each round advances the guest by 2.52 Å along [1 -1 0] on average.", "forms": {"A": {"energy, eV": 0.0, "form": "The guest is on a site of Mo, 0.37 Å from its centre. Empty site: Mo (2.5 Å from the guest)."}, "B": {"energy, eV": 0.64, "form": "The guest is on a site of Mo, 0.11 Å from its centre. Empty site: Mo (2.8 Å from the guest)."}, "C": {"energy, eV": 3.59, "form": "The guest is on a site of Mo, 0.39 Å from its centre. Empty or shared sites: Mo (3.2 Å from the guest), Mo (3.2 Å from the guest). An atom of Mo (2.5 Å from the guest) lies off the sites, 1.91 Å from an atom of C."}}, "hops": [{"from": "B", "to": "C", "in which": "an atom of Mo moves 1.51 Å", "top, eV": 3.62}, {"from": "C", "to": "B", "in which": "an atom of Mo moves 1.51 Å", "top, eV": 3.62}, {"from": "B", "to": "B", "in which": "an atom of Mo moves 2.84 Å", "top, eV": 3.46}, {"from": "B", "to": "B", "in which": "the guest moves 2.7 Å", "top, eV": 2.94}]}, "run_times": ["r²SCAN relaxation of the perfect supercell, in our DFT code (128 atoms): 54 s on 16 vCPUs (AMD EPYC).", "r²SCAN single points at the full cutoff, on the fine mesh with a search for lower electronic states, and on the coarse mesh, in our DFT code, 2 runs (127 to 128 atoms): 450 to 935 s each on 16 vCPUs (AMD EPYC, Intel Xeon).", "single points in PBEsol, RPBE, optB86b-vdW, in our DFT code, 2 runs (127 to 128 atoms): 96 to 112 s each on 8 vCPUs (AMD EPYC).", "relaxations of a reference crystal or molecule in each functional, in our DFT code, 8 runs (1 to 8 atoms): 5 to 15 s each on 8 vCPUs (AMD EPYC, Intel Xeon).", "a search for forms and paths with the learned potential PET-OMat-S 1.0, which only proposes structures (127 atoms): 1,800 s on 8 vCPUs (Intel Xeon).", "a stretch of the search for the lowest path, which is many r²SCAN relaxations and elastic bands, in our DFT code (127 atoms): 379 s on one H100.", "r²SCAN single points at the full cutoff, on the fine mesh with a search for lower electronic states, and on the coarse mesh, in our DFT code, 6 runs (127 to 128 atoms): 29 to 50 s each on one H100.", "single points in PBEsol, RPBE, optB86b-vdW, in our DFT code, 2 runs (127 to 128 atoms): 25 to 28 s each on one H100.", "a search for single sites' forms with the learned potential PET-OMat-S 1.0, which only proposes structures, 2 runs (127 to 128 atoms): 73 to 419 s each on 4 vCPUs (AMD EPYC).", "r²SCAN relaxations of one site, in our DFT code, 2 runs (127 to 128 atoms): 94 to 503 s each on 8 vCPUs (AMD EPYC, AMD EPYC 9755)."]}